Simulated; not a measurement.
{"formula": "C8H7CuO2S", "space_group": "Pc", "property": "Seebeck coefficient against doping and temperature", "of": {"carriers": "holes"}, "method": {"name": "Boltzmann equation at a constant relaxation time, on HSE06's bands with spin–orbit coupling, as our own script fitted them to its levels and r²SCAN's", "program": "The DFT code and BoltzTraP2 26.3.1", "known_error": "In our only tests with gaps over 1 eV in r²SCAN, on three oxides and TiCoSb, whose gaps reach 2.2 eV, it fell short of all 14 measured coefficients, typically by a third. Our checks add no k-points between the lines that a note describes, so a value can occasionally be off by several times what they show, above all where many bands cross near an edge, as in a supercell."}, "notes": ["Each mass is that of one parabolic band with as many holes and the same conductivity or Seebeck coefficient.", "While one sign of carrier conducts, the coefficient depends on how the relaxation time changes with energy, and not on its length. The second set of values has scattering in proportion to the density of states, which in doped crystals missed measurements by more, nearly always falling short, and sometimes had the wrong sign.", "The highest power factor is sought among the dopings of 10¹⁷ to 10²¹ per cm³ that give the coefficient the carriers' own sign, and leave the Fermi level within 0.5 eV of the gap.", "Doping only moves the Fermi level in the static crystal's bands, which is crude at 10²¹ per cm³. Phonon drag and polarons are left out, and whether the crystal can be so doped or so heated isn't calculated.", "The remaining notes are on the crystal's structure and ground state.", "r²SCAN+rVV10 puts Cu's and Ag's filled d levels too high, so such a compound's gap is typically 0.6 to 1.1 eV too narrow, and can close."], "caution": "Some of these results are doubtful; see the notes after them.", "structure": {"cell": {"a": 3.854, "b": 19.069, "c": 6.259, "beta": 125.39}, "sites": [["Cu", "2a", 0.0205, 0.0213, 0.0108], ["H", "2a", 0.0019, 0.4349, -0.0034], ["H", "2a", 0.1183, 0.2447, 0.2334], ["H", "2a", 0.2067, 0.3063, 0.9194], ["H", "2a", 0.2166, 0.1196, 0.3698], ["H", "2a", 0.3374, 0.4658, 0.3279], ["H", "2a", 0.3027, 0.1809, 0.0571], ["H", "2a", 0.7758, 0.4638, 0.1631], ["C", "2a", 0.0458, 0.438, 0.1842], ["C", "2a", 0.1104, 0.3577, 0.4913], ["C", "2a", 0.1585, 0.2829, 0.5677], ["C", "2a", 0.1601, 0.2302, 0.4137], ["C", "2a", 0.208, 0.2652, 0.8002], ["C", "2a", 0.2129, 0.1606, 0.4896], ["C", "2a", 0.2602, 0.1956, 0.8765], ["C", "2a", 0.2657, 0.1432, 0.723], ["O", "2a", 0.0763, 0.3664, 0.2674], ["O", "2a", 0.1032, 0.4057, 0.6163], ["S", "2a", 0.3613, 0.0554, 0.8407]], "relaxed_in": "r²SCAN+rVV10", "starting_structure": "a measured one from the Crystallography Open Database"}, "values": {"net_doping_per_cm3": [1e+18, 1e+19, 1e+20, 1e+21], "seebeck_coefficient_microvolt_per_K": {"300 K": [490, 291, 98, null], "600 K": [547, 348, 151, null], "900 K": [581, 383, 185, null]}, "seebeck_coefficient_with_scattering_by_density_of_states_microvolt_per_K": {"300 K": [489, 290, 95, null], "600 K": [543, 345, 146, null], "900 K": [575, 377, 178, null]}, "seebeck_coefficient_by_axis_microvolt_per_K": {"best conducting": {"300 K": [489, 291, 97, null], "600 K": [546, 348, 151, null], "900 K": [580, 382, 184, null]}, "second": {"300 K": [490, 292, 99, null], "600 K": [548, 350, 153, null], "900 K": [583, 385, 188, null]}, "third": {"300 K": [null, null, null, null], "600 K": [null, null, null, null], "900 K": [null, null, null, null]}}, "conductivity_over_relaxation_time_1e18_per_ohm_m_s": {"300 K": [0.034, 0.34, 3.4, null], "600 K": [0.034, 0.33, 3.3, null], "900 K": [0.033, 0.33, 3.2, null]}, "conductivity_over_relaxation_time_by_axis_1e18_per_ohm_m_s": {"best conducting": {"300 K": [0.083, 0.83, 8.2, null], "600 K": [0.081, 0.81, 8.0, null], "900 K": [0.079, 0.79, 7.8, null]}, "second": {"300 K": [0.019, 0.19, 1.9, null], "600 K": [0.019, 0.19, 1.9, null], "900 K": [0.019, 0.19, 1.8, null]}, "third": {"300 K": [null, null, null, null], "600 K": [null, null, null, null], "900 K": [null, null, null, null]}}, "fermi_level_below_the_valence_band_top_eV": {"300 K": [-0.09, -0.03, 0.06, null], "600 K": [-0.22, -0.1, 0.05, null], "900 K": [-0.37, -0.19, 0.02, null]}, "conductivity_mass_in_electron_masses": {"300 K": [0.83, 0.83, 0.83, null], "600 K": [0.84, 0.84, 0.86, null], "900 K": [0.86, 0.87, 0.88, null]}, "seebeck_mass_in_electron_masses": {"300 K": [0.97, 0.95, 0.75, null], "600 K": [0.76, 0.75, 0.67, null], "900 K": [0.66, 0.65, 0.6, null]}, "highest_power_factor_over_relaxation_time_1e10_W_per_m_K2_s": {"300 K": 4.0, "600 K": 7.6, "900 K": 11}, "doping_at_that_power_factor_per_cm3": {"300 K": 4e+19, "600 K": 8e+19, "900 K": 1e+20}, "seebeck_coefficient_at_that_power_factor_microvolt_per_K": {"300 K": 169, "600 K": 170, "900 K": 172}, "gap_of_these_bands_eV": 2.22}, "ground_state": {"method": "r²SCAN+rVV10", "program": "dft", "energy_above_hull_meV_per_atom": 202, "magnetic_order": "none"}, "notes_on_the_results": {"notes": ["The bands are r²SCAN's, corrected by a fit to HSE06's own levels at 38 k-points. Near the edges the fit misses a point that is left out of it by about 2 meV, on average.", "The bands have a gap of 2.22 eV, against a gap of 1.31 eV in r²SCAN with spin–orbit coupling.", "The sums count the calculated bands' states within 1.2 eV of the band edges, with BoltzTraP2's limit on the Fermi function's argument (fd._FD_XMAX) set to 60. For the second set, our script finds the mean squared velocity at each energy in bins of 0.005 meV, on up to eight randomly shifted k-meshes.", "BoltzTraP2 interpolated the bands from 1,197 k-points that symmetry leaves distinct, and misses further points near the edges by about 1 meV. The crystal's lattice planes lie up to 19.1 Å apart, so each k-point near a band edge was put on a line of 16 across the zone, at right angles to those planes. As a check, the sums were repeated with lines of half as many, and with a Fourier series that is smoother from one line to the next, each time with other random shifts. That changes the given tables of Seebeck coefficients and conductivities by 1% or less, with a coefficient's size taken as at least 86 μV/K and at most 500. The values along an axis are null wherever it conducts under 2% as well as the best, since the fit's errors of a few meV can exceed the bands' own dispersion along it.", "A Seebeck coefficient is also null where the Fermi level would lie over 0.5 eV beyond the gap, which wasn't calculated.", "The values without an axis are for grains of all orientations side by side. In so low a symmetry the axes are the conductivity's principal ones, which are found anew at each doping and temperature. It can conduct under 5% as well along the third as it does at best, so the coefficient there is of little use.", "The remaining notes are on the crystal's structure and ground state.", "Its volume ends 6% smaller than in the measured structure from which it began. The calculation leaves out thermal and zero-point expansion."]}, "run_times": {"this_property": ["r²SCAN single point (38 atoms, 24 k-points): 30 s on 4 vCPUs (AMD EPYC).", "r²SCAN single point (38 atoms, 96 k-points): 26 s on 16 vCPUs (AMD EPYC).", "r²SCAN single point with band energies (38 atoms, 24 k-points, bands at 75 k-points): 21 s on 16 vCPUs (AMD EPYC).", "r²SCAN single point with band energies (38 atoms, 24 k-points, bands at 5 k-points): 29 s on 4 vCPUs (AMD EPYC).", "r²SCAN+SOC single point with band energies, 6 runs (38 atoms, 24 k-points): from 17 s (bands at 5 k-points) to 2.4 min (bands at 59 k-points) on 16 vCPUs, summing to 8.6 min.", "Gaussian-process model of a hybrid's correction to the bands, 3 runs: 1 to 2 s each on 4 vCPUs (AMD EPYC), summing to 5 s.", "HSE06+SOC single point with band energies, 3 runs (38 atoms, 15 k-points, light settings): from 2.9 min (bands at 9 k-points) to 4.0 min (bands at 12 k-points) on 32 vCPUs (Intel Xeon), summing to 11 min.", "r²SCAN+SOC single point with band energies, 10 runs (38 atoms, 24 k-points): from 2.1 min (bands at 97 k-points) to 7.0 min (bands at 96 k-points) on 16 vCPUs (Intel Xeon), summing to 37 min.", "BoltzTraP2, band interpolation and Boltzmann transport, 3 runs (38 atoms, 14 bands): from 23 s (665 irreducible k-points) to 1.9 min (1,197 irreducible k-points) on 4 vCPUs (AMD EPYC), summing to 3.7 min.", "Together these used 19 vCPU-hours."]}}